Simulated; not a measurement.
{"formula": "CuAsS", "space_group": "Pnma", "property": "shifts of the vibrations at Γ with pressure", "method": {"name": "harmonic modes at Γ, from force constants by perturbation theory in r²SCAN, in cells with 2% less and more volume, with the shape and atoms relaxed", "program": "The DFT code, with our own scripts for the modes and their slopes", "known_error": "In our only test on a metal, Sb, the slope was nearly twice the measured one, while in 14 insulators without moments, half of 62 measured slopes, all under 10 cm⁻¹ per GPa, were met within 0.4."}, "notes": ["A Grüneisen parameter is −d ln ν/d ln V, and a slope is that times the frequency over the bulk modulus, both at zero pressure and 0 K.", "Under 50 cm⁻¹ neither a Grüneisen parameter nor a slope counts as a value, since a small error in the forces can change them much.", "In our tests, two codes' Grüneisen parameters differed by up to 0.15 for lines above 170 cm⁻¹, and mostly by up to 0.4 for those from 90 to 150, and none under 90 was compared. For a line near 90 cm⁻¹ that pressure softens fast, they were −5.9 and −4.4.", "The k-points can move a metal's low modes far: in our tests a denser mesh raised one by half in one metal, and made a large imaginary one real in another.", "The remaining notes are on the crystal's structure and ground state.", "r²SCAN puts Cu's and Ag's filled d levels too high, so such a compound's gap is typically 0.6 to 1.1 eV too narrow, and can close."], "caution": "Some of these results are doubtful; see the notes after them.", "structure": {"cell": {"a": 11.34, "b": 3.77, "c": 5.41}, "sites": [["Cu", "4c", 0.1741, 0.25, 0.0672], ["As", "4c", 0.0134, 0.25, 0.3487], ["S", "4c", 0.3318, 0.25, 0.3273]], "relaxed_in": "r²SCAN", "starting_structure": "a measured one from the Crystallography Open Database"}, "values": {"highest_mode_slope_cm-1_per_GPa": 5.7, "highest_mode_gruneisen_parameter": 1.17, "least_gruneisen_parameter_of_modes_from_50_cm-1": -1.3, "modes": [{"frequency_cm-1": 45, "symmetry": "Au", "allowed_in": "neither Raman nor infrared", "gruneisen_parameter": null, "slope_cm-1_per_GPa": null, "kinetic_energy_and_motion": "As 66%, Cu 24%"}, {"frequency_cm-1": 63, "symmetry": "B3g", "allowed_in": "Raman", "gruneisen_parameter": 0.3, "slope_cm-1_per_GPa": 0.3, "kinetic_energy_and_motion": "Cu 76%, S 24%"}, {"frequency_cm-1": 73, "symmetry": "B1g", "allowed_in": "Raman", "gruneisen_parameter": -0.5, "slope_cm-1_per_GPa": -0.5, "kinetic_energy_and_motion": "Cu 81%, S 18%"}, {"frequency_cm-1": 74, "symmetry": "B3u", "allowed_in": "infrared", "gruneisen_parameter": 0.4, "slope_cm-1_per_GPa": 0.4, "kinetic_energy_and_motion": "As 64%, Cu 29%"}, {"frequency_cm-1": 74, "symmetry": "Au", "allowed_in": "neither Raman nor infrared", "gruneisen_parameter": -1.3, "slope_cm-1_per_GPa": -1.2, "kinetic_energy_and_motion": "Cu 55%, As 33%"}, {"frequency_cm-1": 80, "symmetry": "B2u", "allowed_in": "infrared", "gruneisen_parameter": -0.6, "slope_cm-1_per_GPa": -0.7, "kinetic_energy_and_motion": "As 56%, Cu 35%"}, {"frequency_cm-1": 87, "symmetry": "Ag", "allowed_in": "Raman", "gruneisen_parameter": 0.2, "slope_cm-1_per_GPa": 0.2, "kinetic_energy_and_motion": "Cu 71%, S 19%"}, {"frequency_cm-1": 98, "symmetry": "Ag", "allowed_in": "Raman", "gruneisen_parameter": 1.1, "slope_cm-1_per_GPa": 1.4, "kinetic_energy_and_motion": "Cu 69%, As 22%"}, {"frequency_cm-1": 112, "symmetry": "B1u", "allowed_in": "infrared", "gruneisen_parameter": 1.2, "slope_cm-1_per_GPa": 1.7, "kinetic_energy_and_motion": "Cu 80%"}, {"frequency_cm-1": 118, "symmetry": "B2g", "allowed_in": "Raman", "gruneisen_parameter": 1.4, "slope_cm-1_per_GPa": 2.2, "kinetic_energy_and_motion": "Cu 79%, As 17%"}, {"frequency_cm-1": 121, "symmetry": "B2g", "allowed_in": "Raman", "gruneisen_parameter": 1.6, "slope_cm-1_per_GPa": 2.6, "kinetic_energy_and_motion": "Cu 75%"}, {"frequency_cm-1": 126, "symmetry": "B1u", "allowed_in": "infrared", "gruneisen_parameter": 1.1, "slope_cm-1_per_GPa": 1.9, "kinetic_energy_and_motion": "As 61%, Cu 24%, S 16%"}, {"frequency_cm-1": 160, "symmetry": "B3u", "allowed_in": "infrared", "gruneisen_parameter": 2.0, "slope_cm-1_per_GPa": 4.2, "kinetic_energy_and_motion": "Cu 78%, As 17%"}, {"frequency_cm-1": 165, "symmetry": "Ag", "allowed_in": "Raman", "gruneisen_parameter": 1.7, "slope_cm-1_per_GPa": 3.7, "kinetic_energy_and_motion": "As 48%, Cu 38%"}, {"frequency_cm-1": 169, "symmetry": "B1u", "allowed_in": "infrared", "gruneisen_parameter": 2.8, "slope_cm-1_per_GPa": 6.2, "kinetic_energy_and_motion": "As 56%, Cu 41%"}, {"frequency_cm-1": 172, "symmetry": "B3u", "allowed_in": "infrared", "gruneisen_parameter": 2.83, "slope_cm-1_per_GPa": 6.4, "kinetic_energy_and_motion": "Cu 50%, As 48%"}, {"frequency_cm-1": 185, "symmetry": "B2g", "allowed_in": "Raman", "gruneisen_parameter": 1.56, "slope_cm-1_per_GPa": 3.8, "kinetic_energy_and_motion": "As 52%, Cu 38%"}, {"frequency_cm-1": 215, "symmetry": "B3g", "allowed_in": "Raman", "gruneisen_parameter": 1.79, "slope_cm-1_per_GPa": 5.1, "kinetic_energy_and_motion": "As 85%"}, {"frequency_cm-1": 221, "symmetry": "B1g", "allowed_in": "Raman", "gruneisen_parameter": 1.52, "slope_cm-1_per_GPa": 4.4, "kinetic_energy_and_motion": "As 94%"}, {"frequency_cm-1": 242, "symmetry": "B2u", "allowed_in": "infrared", "gruneisen_parameter": 2.42, "slope_cm-1_per_GPa": 7.7, "kinetic_energy_and_motion": "S 72%, Cu 28%; stretches Cu–S"}, {"frequency_cm-1": 260, "symmetry": "Au", "allowed_in": "neither Raman nor infrared", "gruneisen_parameter": 2.3, "slope_cm-1_per_GPa": 7.8, "kinetic_energy_and_motion": "S 79%, Cu 21%; stretches Cu–S"}, {"frequency_cm-1": 260, "symmetry": "B3g", "allowed_in": "Raman", "gruneisen_parameter": 1.87, "slope_cm-1_per_GPa": 6.4, "kinetic_energy_and_motion": "S 66%, Cu 19%; stretches Cu–S"}, {"frequency_cm-1": 265, "symmetry": "Ag", "allowed_in": "Raman", "gruneisen_parameter": 1.98, "slope_cm-1_per_GPa": 6.9, "kinetic_energy_and_motion": "S 44%, As 43%; stretches Cu–S"}, {"frequency_cm-1": 269, "symmetry": "B1u", "allowed_in": "infrared", "gruneisen_parameter": 2.07, "slope_cm-1_per_GPa": 7.3, "kinetic_energy_and_motion": "S 76%, Cu 17%; stretches Cu–S"}, {"frequency_cm-1": 273, "symmetry": "B1g", "allowed_in": "Raman", "gruneisen_parameter": 1.98, "slope_cm-1_per_GPa": 7.1, "kinetic_energy_and_motion": "S 77%, Cu 17%; stretches Cu–S"}, {"frequency_cm-1": 274, "symmetry": "B2g", "allowed_in": "Raman", "gruneisen_parameter": 1.48, "slope_cm-1_per_GPa": 5.3, "kinetic_energy_and_motion": "As 79%, S 20%"}, {"frequency_cm-1": 285, "symmetry": "B3u", "allowed_in": "infrared", "gruneisen_parameter": 1.75, "slope_cm-1_per_GPa": 6.5, "kinetic_energy_and_motion": "S 93%; stretches Cu–S"}, {"frequency_cm-1": 286, "symmetry": "B2g", "allowed_in": "Raman", "gruneisen_parameter": 1.51, "slope_cm-1_per_GPa": 5.7, "kinetic_energy_and_motion": "S 75%, As 20%; stretches Cu–S"}, {"frequency_cm-1": 287, "symmetry": "Ag", "allowed_in": "Raman", "gruneisen_parameter": 1.34, "slope_cm-1_per_GPa": 5.0, "kinetic_energy_and_motion": "As 53%, S 37%"}, {"frequency_cm-1": 335, "symmetry": "B2g", "allowed_in": "Raman", "gruneisen_parameter": 1.19, "slope_cm-1_per_GPa": 5.2, "kinetic_energy_and_motion": "S 80%, As 19%; stretches As–S"}, {"frequency_cm-1": 345, "symmetry": "B3u", "allowed_in": "infrared", "gruneisen_parameter": 1.28, "slope_cm-1_per_GPa": 5.8, "kinetic_energy_and_motion": "S 75%, As 25%; stretches As–S"}, {"frequency_cm-1": 359, "symmetry": "Ag", "allowed_in": "Raman", "gruneisen_parameter": 1.19, "slope_cm-1_per_GPa": 5.6, "kinetic_energy_and_motion": "S 76%, As 23%; stretches As–S"}, {"frequency_cm-1": 370, "symmetry": "B1u", "allowed_in": "infrared", "gruneisen_parameter": 1.17, "slope_cm-1_per_GPa": 5.7, "kinetic_energy_and_motion": "S 81%, As 19%; stretches As–S"}], "bulk_modulus_GPa": 76, "percent_change_of_axes_for_1_percent_of_volume": {"a": 0.28, "b": 0.39, "c": 0.33}}, "ground_state": {"method": "r²SCAN", "program": "dft", "energy_above_hull_meV_per_atom": 0, "magnetic_order": "none"}, "notes_on_the_results": {"notes": ["If it's really a metal, free electrons largely hide the infrared lines.", "A separate calculation of its harmonic spectrum, by frozen waves, found no imaginary mode at its own wavevectors."]}, "run_times": {"this_property": ["r²SCAN relaxation in a fixed cell, 8 runs (12 atoms, 378 k-points): from 13 s (1 step) to 28 s (4 steps) on 16 vCPUs (AMD EPYC), summing to 3.0 min.", "r²SCAN DFPT Γ-point phonons with their ground state, 3 runs (12 atoms, 378 k-points): 26 to 31 min each on 16 vCPUs (AMD EPYC), summing to 85 min.", "Together these used 23 vCPU-hours."]}}